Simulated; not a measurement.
{"film": "borosilicate glass with four B to 15 Si", "guest": "Ru", "charge": "+1", "method": "Plane-wave PAW DFT in our DFT code, at Γ, in fixed periodic cells with one added atom of the guest. Many starts were proposed by a learned potential, and r²SCAN found every structure here, with a cutoff of 330 eV, coarse grids and a held total spin. Energies are single points at those structures, with a free spin and the program's search for lower electronic states, in r²SCAN, r²SCAN+rVV10 and PBEsol at 570 eV, and in HSE06 and DD-PBE0 at 510 eV. (The cutoffs are smooth, and the program's warnings quote their upper ends, 10% higher.) Another method may prefer another site, spin or path than r²SCAN's. DD-PBE0 is PBE0 with 1/ε∞ of exact exchange, here 0.47. A full shell with a wide gap was tested for a magnetic state only in r²SCAN. There is no spin–orbit coupling, and no thermal or zero-point term. A cell's highest filled and lowest empty Kohn–Sham levels are given where they lie at the guest, shifted for its images, which can put them outside the gap.", "cells": "The film is modelled by 5 periodic cells, with no surface, which were chosen from 12 for a low energy and a wide gap. Each was built from chosen groups, with no dangling bond, by Wooten, Winer and Weaire's bond switching on our own rough springs, at a chosen 2.12 g/cm³, so its chemistry is assumed, and a deposited film has more defects. The learned potential PET-MAD-S 1.6 then relaxed each, with or without a brief anneal, and kept whichever of 40 or more local disturbances lowered it, and r²SCAN+rVV10 relaxed it to zero stress. This record uses 2 of them.", "check_against_measurements": "This film and charge haven't been checked. In the method's main check, which it missed, singly charged ions' barriers in SiO₂ and As₂Se₃ were about a quarter too low. Six looser comparisons were from 56% too low to 31% too high, and four disputed or doubtful measurements were missed by factors of 2 to 9.", "known_errors": "Cells' barriers scatter by a median 21% of their mean. A missed chain leaves a barrier too high, and a missed site too low. Searched twice as hard from another seed, 11 barriers under 2.8 eV moved by a mean of 7% (37% at worst). Higher ones are usually too high: 11 moved by a mean of 12% (39% at worst), mostly downwards. The RPA, at r²SCAN's structures, differed from 113 full shells' barriers by a mean of 4%, and VASP's r²SCAN from 14 barriers by 1%. In cells four times as large, 9 barriers at charge +1 moved by a mean of 1.4%, and 3 other saddles weren't found again. Real films have rarer and deeper traps, and other defects, than a few small cells do.", "film_alone": {"atoms_in_a_cell": {"Si": 30, "B": 8, "O": 72}, "density_g_per_cm3": 2.11, "r²SCAN_permittivity_at_Γ_as_a_median_of_three_cells": {"static": 3.62, "optical": 2.11}, "gap_at_Γ_eV": {"r²SCAN": 6.36, "r²SCAN+rVV10": 6.22, "PBEsol": 5.68, "HSE06": 7.48, "DD-PBE0": 10.54}}, "definitions": "A cell's barrier is the highest top on the lowest chain of hops found that takes the guest from its lowest site to a site at least 10 Å away, and counts from the lowest site. The search, in r²SCAN, pulled the guest from the low sites in many directions, ran elastic bands between some of them, converged the saddles that mattered, and relaxed to both sides of each. The other methods were run only at the first site and r²SCAN's one or two highest tops, so they can miss their own highest. It's that atom's own barrier, with no field and no other defect. The charge is the whole cell's, and the barrier has no correction for its images. The film's strain energy is that of its atoms as they stand, with the guest taken away, over the untouched film. Its lasting change compares the last site with the first, each emptied and relaxed. Two of the film's atoms count as bonded up to 0.33 Å over their covalent radii's sum, unless both are Si, Ge, B or P and they share two or more N, O or C neighbours. A bond is listed as broken or made only if their distance also changes by over 0.5 Å, and a metal's contacts with metals, Si or Ge aren't listed.", "this_charge's_mean_energy_over_the_stablest_at_mid-gap_eV": {"r²SCAN": 0.0, "HSE06": 0.0}, "mean_barrier_eV": {"r²SCAN": 0.43, "r²SCAN+rVV10": 0.47, "PBEsol": 0.44, "HSE06": 0.34, "DD-PBE0": 0.36}, "methods_spread_percent_of_r²SCAN's": 30, "methods_agree_on_the_cells'_order": true, "rates": {"about": "log₁₀ of the rate a second of such a move, from each method's mean barrier, with an assumed prefactor of 10¹³ a second, no field, and the film and the charge unchanged. An error of 0.2 eV is 1.5 powers of ten at 400 °C.", "100 °C": {"r²SCAN": 7.2, "r²SCAN+rVV10": 6.7, "PBEsol": 7.1, "HSE06": 8.4, "DD-PBE0": 8.1, "r²SCAN's_slowest_and_fastest_cells": [6.1, 8.4]}, "400 °C": {"r²SCAN": 9.8, "r²SCAN+rVV10": 9.5, "PBEsol": 9.7, "HSE06": 10.5, "DD-PBE0": 10.3, "r²SCAN's_slowest_and_fastest_cells": [9.2, 10.4]}}, "by_cell": {"cell 1": {"search": "201 pulls and 11 bands met 75 sites and 27 converged saddles, in 8,594 force calls, of which the last 3,905 gained little or nothing.", "barrier_eV": {"r²SCAN": 0.34, "r²SCAN+rVV10": 0.39, "PBEsol": 0.33, "HSE06": 0.22, "DD-PBE0": 0.19}, "r²SCAN": {"lowest_site": {"film's_bonds_changed": "none", "neighbours_Å": "O 2.38, O 2.42, O 2.43, O 2.61", "guest's_Bader_charge_e": 0.79, "cell's_moment_μB": 3.0, "guest's_Hirshfeld_moment_μB": 2.76, "highest_filled_level": {"over_the_film's_valence_edge_eV": 1.99, "share_on_the_guest": 0.88}, "lowest_empty_level": {"over_the_film's_valence_edge_eV": 3.6, "share_on_the_guest": 0.87}, "film's_strain_energy_eV": 0.44, "atoms_within_3.6_Å_of_the_guest_xyz": "O 1.69 1.49 -0.76; O -1.87 -0.02 1.54; O 0.52 -2.31 0.51; O -0.29 0.04 -2.60; O 0.94 -2.12 -1.77; O -1.42 2.48 1.09; B 1.11 -2.84 -0.63; B 2.87 1.28 -0.02; Si -2.62 1.43 1.24; O -0.38 2.54 -2.01; Si -0.12 -1.56 -2.87; O 2.78 1.28 1.33; Si 1.00 2.91 -1.29; Si -1.07 1.44 -2.96; O -1.00 -2.18 2.63"}, "highest_top": {"distance_from_the_lowest_site_Å": 7.4, "film's_bonds_changed_since_then": "none", "neighbours_Å": "O 2.28, O 2.32, O 2.50", "guest's_Bader_charge_e": 0.81, "cell's_moment_μB": 3.0, "guest's_Hirshfeld_moment_μB": 2.78, "highest_filled_level": {"over_the_film's_valence_edge_eV": 1.85, "share_on_the_guest": 0.88}, "lowest_empty_level": {"over_the_film's_valence_edge_eV": 3.49, "share_on_the_guest": 0.88}, "film's_strain_energy_eV": 0.44, "atoms_within_3.6_Å_of_the_guest_xyz": "O 0.10 1.77 -1.43; O 0.95 -1.35 1.62; O 0.44 1.13 2.19; B 0.23 -2.45 1.17; O -1.12 -2.31 0.99; B 1.36 2.32 -1.18; O -0.85 -0.18 -2.83; Si 1.18 -0.21 2.78; O 2.42 1.47 -1.25; Si -0.95 1.42 -2.64"}, "hops": [{"top_eV": 0.28, "neighbours_at_the_top_Å": "O 2.17, O 2.19", "next_site_eV": 0.15, "neighbours_there_Å": "O 2.39, O 2.40, O 2.40", "guest_moves_Å": 3.7, "film's_largest_move_Å": 0.7, "lesser_sites_passed": 2}, {"top_eV": 0.28, "neighbours_at_the_top_Å": "O 2.26, O 2.34, O 2.44, O 2.67", "next_site_eV": 0.01, "neighbours_there_Å": "O 2.30, O 2.33, O 2.39, O 2.69", "guest_moves_Å": 3.2, "film's_largest_move_Å": 0.6, "lesser_sites_passed": 2}, {"top_eV": 0.29, "neighbours_at_the_top_Å": "O 2.43, O 2.52, O 2.67", "next_site_eV": 0.18, "neighbours_there_Å": "O 2.30, O 2.36, O 2.60", "guest_moves_Å": 1.6, "film's_largest_move_Å": 0.3}, {"top_eV": 0.34, "neighbours_at_the_top_Å": "O 2.28, O 2.32, O 2.50", "next_site_eV": 0.24, "neighbours_there_Å": "O 2.21, O 2.24, O 2.49, O 2.58", "guest_moves_Å": 1.3, "film's_largest_move_Å": 0.4}, {"top_eV": 0.3, "neighbours_at_the_top_Å": "O 2.15, O 2.22, O 2.66", "next_site_eV": 0.23, "neighbours_there_Å": "O 2.32, O 2.33, O 2.39", "guest_moves_Å": 2.2, "film's_largest_move_Å": 0.2, "lesser_sites_passed": 1}, {"top_eV": 0.3, "neighbours_at_the_top_Å": "O 2.39, O 2.40, O 2.55", "next_site_eV": 0.22, "neighbours_there_Å": "O 2.33, O 2.47, O 2.50, O 2.53", "guest_moves_Å": 1.5, "film's_largest_move_Å": 0.5}], "film's_bonds_changed_at_the_end": "none", "lasting_change_in_the_film_eV": 0.0}}, "cell 2": {"search": "268 pulls and 8 bands met 74 sites and 25 converged saddles, in 11,099 force calls, of which the last 3,763 gained little or nothing.", "barrier_eV": {"r²SCAN": 0.51, "r²SCAN+rVV10": 0.54, "PBEsol": 0.56, "HSE06": 0.46, "DD-PBE0": 0.53}, "r²SCAN": {"lowest_site": {"film's_bonds_changed": "none", "neighbours_Å": "O 2.45, O 2.47, O 2.50, O 2.58, O 2.66", "guest's_Bader_charge_e": 0.82, "cell's_moment_μB": 3.0, "guest's_Hirshfeld_moment_μB": 2.77, "highest_filled_level": {"over_the_film's_valence_edge_eV": 2.22, "share_on_the_guest": 0.9}, "lowest_empty_level": {"over_the_film's_valence_edge_eV": 3.9, "share_on_the_guest": 0.88}, "film's_strain_energy_eV": 0.48, "atoms_within_3.6_Å_of_the_guest_xyz": "O -1.24 -1.11 1.79; O 1.68 -1.38 1.17; O -0.97 1.55 -1.70; O -1.59 -2.01 -0.29; O 1.65 1.25 -1.68; B -1.74 -2.17 1.06; O 2.72 0.95 0.93; Si 2.99 -0.60 0.59; Si 0.46 2.17 -2.26; O 2.99 -0.84 -1.01; B -2.52 -1.95 -1.30; B 1.54 -2.71 1.54; O -2.56 2.11 1.08; O -1.18 1.22 3.06; O -0.24 3.16 1.56; Si 2.72 0.17 -2.26; Si -1.76 -0.28 3.12"}, "highest_top": {"distance_from_the_lowest_site_Å": 5.4, "film's_bonds_changed_since_then": "none", "neighbours_Å": "O 2.30, O 2.39", "guest's_Bader_charge_e": 0.83, "cell's_moment_μB": 3.0, "guest's_Hirshfeld_moment_μB": 2.84, "highest_filled_level": {"over_the_film's_valence_edge_eV": 1.74, "share_on_the_guest": 0.92}, "lowest_empty_level": {"over_the_film's_valence_edge_eV": 3.4, "share_on_the_guest": 0.92}, "film's_strain_energy_eV": 0.36, "atoms_within_3.6_Å_of_the_guest_xyz": "O -0.78 -0.15 -2.16; O 0.10 2.36 0.37; O -0.07 2.12 -2.23; B -0.51 1.01 -2.89; O 3.04 0.14 -1.10; Si -0.52 3.06 -0.98; O -0.01 1.65 2.81; O -1.20 -2.64 -1.68; Si 0.64 2.79 1.88; O -1.95 -2.79 0.54; Si -1.55 -1.51 -2.76"}, "hops": [{"top_eV": 0.41, "neighbours_at_the_top_Å": "O 2.22, O 2.39, O 2.40, O 2.55", "next_site_eV": 0.16, "neighbours_there_Å": "O 2.33, O 2.45, O 2.50, O 2.50", "guest_moves_Å": 3.6, "film's_largest_move_Å": 0.6, "lesser_sites_passed": 2}, {"top_eV": 0.47, "neighbours_at_the_top_Å": "O 2.19, O 2.30, O 2.37, O 2.68", "next_site_eV": 0.21, "neighbours_there_Å": "O 2.21, O 2.32, O 2.60, O 2.61", "guest_moves_Å": 3.4, "film's_largest_move_Å": 0.3, "lesser_sites_passed": 2}, {"top_eV": 0.51, "neighbours_at_the_top_Å": "O 2.30, O 2.39", "next_site_eV": 0.44, "neighbours_there_Å": "O 2.43, O 2.47", "guest_moves_Å": 2.4, "film's_largest_move_Å": 0.3, "lesser_sites_passed": 1}, {"top_eV": 0.5, "neighbours_at_the_top_Å": "O 2.43, O 2.47", "next_site_eV": 0.31, "neighbours_there_Å": "O 2.46, O 2.52, O 2.54, O 2.66", "guest_moves_Å": 1.7, "film's_largest_move_Å": 0.4}, {"top_eV": 0.38, "neighbours_at_the_top_Å": "O 2.40, O 2.54, O 2.56, O 2.62", "next_site_eV": 0.26, "neighbours_there_Å": "O 2.25, O 2.32, O 2.67", "guest_moves_Å": 1.6, "film's_largest_move_Å": 0.4}, {"top_eV": 0.43, "neighbours_at_the_top_Å": "O 2.22, O 2.36, O 2.43", "next_site_eV": 0.13, "neighbours_there_Å": "O 2.36, O 2.48, O 2.51, O 2.55, O 2.57", "guest_moves_Å": 4.0, "film's_largest_move_Å": 0.4, "lesser_sites_passed": 1}], "film's_bonds_changed_at_the_end": "none", "lasting_change_in_the_film_eV": 0.0}}}, "run_times": ["further relaxations at one charge, in r²SCAN at the searches' cutoff, in our DFT code, 2 runs (111 atoms): 256 to 262 s each on one H200.", "a stretch of the search for hops, in r²SCAN at the searches' cutoff, in our DFT code, 2 runs (111 atoms): 3,243 to 4,118 s each on one H200.", "single points in r²SCAN, with the search for lower states, in our DFT code, 6 runs (110 to 111 atoms): 144 to 1,252 s each on 8 vCPUs (AMD EPYC).", "single points in r²SCAN, then r²SCAN+rVV10, then PBEsol, with the search for lower states, in our DFT code, 6 runs (111 atoms): 207 to 353 s each on 8 vCPUs (AMD EPYC).", "single points in HSE06, then DD-PBE0, with the search for lower states, in our DFT code, 6 runs (111 atoms): 44 to 58 s each on one H200.", "relaxations of the film with the guest taken out, in r²SCAN at the searches' cutoff, in our DFT code, 2 runs (110 atoms): 321 to 408 s each on 4 vCPUs (AMD EPYC)."]}